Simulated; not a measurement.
{"formula": "C21H13N3O2", "space_group": "P-1", "property": "electric field gradients and quadrupole couplings", "method": {"name": "r²SCAN+rVV10", "program": "dft", "known_error": "In our tests on 74 crystals, 83 quadrupole couplings of various elements lay typically 10% from the measured ones, and within 25% four times in five, though small ones can be far off."}, "notes": ["The gradients are for atoms at rest. Vzz is the tensor's principal value of largest size. A coupling is the size of eQVzz/h, for the isotope's tabulated quadrupole moment Q (Stone, IAEA, INDC(NDS)-0833, 2021). A site's number counts its element's sites in the structure's order.", "Our tests had no ²H, and no ¹⁴N in a molecule. Where water or a CH₃, NH₃ or NH₄ group turns, a measured coupling is an average, and can be far smaller."], "caution": "Some of these results are doubtful; see the notes after them.", "structure": {"cell": {"a": 7.438, "b": 10.595, "c": 11.339, "alpha": 63.12, "beta": 69.21, "gamma": 88.1}, "sites": [["C", "2i", 0.0275, 0.2689, 0.1318], ["C", "2i", 0.0149, 0.4748, 0.1711], ["C", "2i", 0.1204, 0.3933, 0.1114], ["C", "2i", 0.1836, 0.5678, 0.7471], ["C", "2i", 0.1709, 0.7714, 0.7872], ["C", "2i", 0.179, 0.1437, 0.8145], ["C", "2i", 0.1849, 0.2789, 0.57], ["C", "2i", 0.1881, 0.2843, 0.4459], ["C", "2i", 0.2077, 0.1525, 0.6778], ["C", "2i", 0.211, 0.1606, 0.4292], ["C", "2i", 0.2268, 0.012, 0.9173], ["C", "2i", 0.2385, 0.0304, 0.6584], ["C", "2i", 0.2353, 0.0353, 0.533], ["C", "2i", 0.2778, 0.6917, 0.7256], ["C", "2i", 0.2725, 0.8853, 0.2536], ["C", "2i", 0.2843, 0.8939, 0.1236], ["C", "2i", 0.3275, 0.7695, 0.3475], ["C", "2i", 0.3565, 0.7846, 0.09], ["C", "2i", 0.3716, 0.7931, 0.9555], ["C", "2i", 0.3994, 0.6612, 0.3131], ["C", "2i", 0.4166, 0.6693, 0.1846], ["H", "2i", 0.1068, 0.2053, 0.0835], ["H", "2i", 0.0845, 0.5733, 0.1535], ["H", "2i", 0.1582, 0.3697, 0.5906], ["H", "2i", 0.1697, 0.3812, 0.3626], ["H", "2i", 0.2159, 0.9699, 0.2782], ["H", "2i", 0.2134, 0.1651, 0.3312], ["H", "2i", 0.2752, 0.4263, 0.0489], ["H", "2i", 0.2641, 0.5013, 0.7036], ["H", "2i", 0.254, 0.9409, 0.5184], ["H", "2i", 0.3142, 0.7607, 0.4494], ["H", "2i", 0.4327, 0.7256, 0.6651], ["H", "2i", 0.4428, 0.5712, 0.3879], ["H", "2i", 0.4743, 0.5877, 0.1553], ["O", "2i", 0.1219, 0.2374, 0.8471], ["O", "2i", 0.4498, 0.7148, 0.9072], ["N", "2i", 0.2291, 0.0095, 0.0323], ["N", "2i", 0.2671, 0.9047, 0.7604], ["N", "2i", 0.2792, 0.9043, 0.8808]], "relaxed_in": "r²SCAN+rVV10", "starting_structure": "a measured one from the Crystallography Open Database"}, "values": {"sites": {"C1": {"Vzz_1e21_V_per_m2": 3.22, "asymmetry": 0.22}, "C2": {"Vzz_1e21_V_per_m2": 3.26, "asymmetry": 0.07}, "C3": {"Vzz_1e21_V_per_m2": 3.15, "asymmetry": 0.09}, "C4": {"Vzz_1e21_V_per_m2": 2.87, "asymmetry": 0.15}, "C5": {"Vzz_1e21_V_per_m2": -3.12, "asymmetry": 0.82}, "C6": {"Vzz_1e21_V_per_m2": 3.96, "asymmetry": 0.27}, "C7": {"Vzz_1e21_V_per_m2": 3.31, "asymmetry": 0.24}, "C8": {"Vzz_1e21_V_per_m2": 2.83, "asymmetry": 0.11}, "C9": {"Vzz_1e21_V_per_m2": 1.6, "asymmetry": 0.4}, "C10": {"Vzz_1e21_V_per_m2": 3.71, "asymmetry": 0.03}, "C11": {"Vzz_1e21_V_per_m2": -2.88, "asymmetry": 0.2}, "C12": {"Vzz_1e21_V_per_m2": -3.08, "asymmetry": 0.39}, "C13": {"Vzz_1e21_V_per_m2": 2.12, "asymmetry": 0.52}, "C14": {"Vzz_1e21_V_per_m2": 2.96, "asymmetry": 0.21}, "C15": {"Vzz_1e21_V_per_m2": 2.68, "asymmetry": 0.3}, "C16": {"Vzz_1e21_V_per_m2": 2.49, "asymmetry": 0.95}, "C17": {"Vzz_1e21_V_per_m2": 3.32, "asymmetry": 0.09}, "C18": {"Vzz_1e21_V_per_m2": 1.89, "asymmetry": 0.62}, "C19": {"Vzz_1e21_V_per_m2": -3.16, "asymmetry": 0.62}, "C20": {"Vzz_1e21_V_per_m2": 2.78, "asymmetry": 0.18}, "C21": {"Vzz_1e21_V_per_m2": 3.26, "asymmetry": 0.18}, "H1": {"Vzz_1e21_V_per_m2": 2.67, "asymmetry": 0.08, "isotope": "2H", "quadrupole_coupling_size_MHz": 0.184, "highest_NQR_line_MHz": 0.142}, "H2": {"Vzz_1e21_V_per_m2": 2.91, "asymmetry": 0.04, "isotope": "2H", "quadrupole_coupling_size_MHz": 0.201, "highest_NQR_line_MHz": 0.153}, "H3": {"Vzz_1e21_V_per_m2": 2.86, "asymmetry": 0.04, "isotope": "2H", "quadrupole_coupling_size_MHz": 0.197, "highest_NQR_line_MHz": 0.15}, "H4": {"Vzz_1e21_V_per_m2": 2.88, "asymmetry": 0.06, "isotope": "2H", "quadrupole_coupling_size_MHz": 0.199, "highest_NQR_line_MHz": 0.152}, "H5": {"Vzz_1e21_V_per_m2": 2.88, "asymmetry": 0.06, "isotope": "2H", "quadrupole_coupling_size_MHz": 0.199, "highest_NQR_line_MHz": 0.152}, "H6": {"Vzz_1e21_V_per_m2": 2.85, "asymmetry": 0.06, "isotope": "2H", "quadrupole_coupling_size_MHz": 0.197, "highest_NQR_line_MHz": 0.15}, "H7": {"Vzz_1e21_V_per_m2": 2.85, "asymmetry": 0.06, "isotope": "2H", "quadrupole_coupling_size_MHz": 0.197, "highest_NQR_line_MHz": 0.151}, "H8": {"Vzz_1e21_V_per_m2": 2.92, "asymmetry": 0.05, "isotope": "2H", "quadrupole_coupling_size_MHz": 0.202, "highest_NQR_line_MHz": 0.154}, "H9": {"Vzz_1e21_V_per_m2": 2.92, "asymmetry": 0.08, "isotope": "2H", "quadrupole_coupling_size_MHz": 0.202, "highest_NQR_line_MHz": 0.155}, "H10": {"Vzz_1e21_V_per_m2": 2.85, "asymmetry": 0.06, "isotope": "2H", "quadrupole_coupling_size_MHz": 0.197, "highest_NQR_line_MHz": 0.151}, "H11": {"Vzz_1e21_V_per_m2": 2.88, "asymmetry": 0.06, "isotope": "2H", "quadrupole_coupling_size_MHz": 0.199, "highest_NQR_line_MHz": 0.152}, "H12": {"Vzz_1e21_V_per_m2": 2.91, "asymmetry": 0.06, "isotope": "2H", "quadrupole_coupling_size_MHz": 0.201, "highest_NQR_line_MHz": 0.154}, "H13": {"Vzz_1e21_V_per_m2": 2.83, "asymmetry": 0.04, "isotope": "2H", "quadrupole_coupling_size_MHz": 0.196, "highest_NQR_line_MHz": 0.149}, "O1": {"Vzz_1e21_V_per_m2": -17.2, "asymmetry": 0.14, "isotope": "17O", "quadrupole_coupling_size_MHz": 10.7, "highest_NQR_line_MHz": 3.19}, "O2": {"Vzz_1e21_V_per_m2": -15.0, "asymmetry": 0.15, "isotope": "17O", "quadrupole_coupling_size_MHz": 9.27, "highest_NQR_line_MHz": 2.77}, "N1": {"Vzz_1e21_V_per_m2": -8.07, "asymmetry": 0.1, "Vzz_axis": "at 60° to its shortest bond (to C)", "isotope": "14N", "quadrupole_coupling_size_MHz": 3.99, "highest_NQR_line_MHz": 3.1}, "N2": {"Vzz_1e21_V_per_m2": -13.0, "asymmetry": 0.56, "Vzz_axis": "at 75° to its shortest bond (to C)", "isotope": "14N", "quadrupole_coupling_size_MHz": 6.44, "highest_NQR_line_MHz": 5.74}, "N3": {"Vzz_1e21_V_per_m2": -8.24, "asymmetry": 0.82, "Vzz_axis": "at 85° to its shortest bond (to C)", "isotope": "14N", "quadrupole_coupling_size_MHz": 4.07, "highest_NQR_line_MHz": 3.89}}}, "ground_state": {"method": "r²SCAN+rVV10", "program": "dft", "energy_above_hull_meV_per_atom": 254, "magnetic_order": "none"}, "notes_on_the_results": {"notes": ["By Löwdin's projections, N1's p orbital along the axis of Vzz holds 1.58 electrons, and the two across it 1.17 each on average; N2's p orbital along the axis of Vzz holds 1.63 electrons, and the two across it 1.09 each on average; N3's p orbital along the axis of Vzz holds 1.51 electrons, and the two across it 1.14 each on average. These counts move charge from anions to cations, so they compare only between sites with like neighbours, and to about 0.03 electron. In our tests such counts followed large changes of a gradient, but not always those of about 10%.", "Where the asymmetry is near 1, Vzz's sign and axis say little.", "The remaining notes are on the crystal's structure and ground state.", "Its volume ends 7% smaller than in the measured structure from which it began. The calculation leaves out thermal and zero-point expansion.", "In our tests on crystals of molecules, so narrow a gap in r²SCAN+rVV10 was typically 25 to 40% narrower than HSE06's, which may itself be too narrow."]}, "run_times": {"this_property": ["r²SCAN+rVV10 single point with electric field gradients (78 atoms, 72 k-points): 36 s on 16 vCPUs (AMD EPYC).", "r²SCAN+rVV10 single point (78 atoms, 72 k-points): 45 s on 16 vCPUs (AMD EPYC).", "Together these used 22 vCPU-minutes."]}}